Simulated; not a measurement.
{"material": "amorphous SiO₂/largely crystalline HfO₂ with an oxide layer of 75% P and 25% Sr", "family": "dipole layers between amorphous silica and largely crystalline hafnia", "design": {"dopant": "Sr", "codopant": "P", "share": 75}, "added_cations_1e14_per_cm2": {"P": 5.44, "Sr": 1.81}, "method": "Learned potentials made this structure. NEP89 quenched the two films, and PET-MAD relaxed them, and then, with every mass set to 25 u, melted the middle of the stack at 5000 K, held it at 3200 K for 4.5 ps, cooled it to 1400 K in 9 ps and then to 100 K, and relaxed it. r²SCAN at 500 eV (PAW, Γ point, dipole correction) then relaxed it for up to 12 steps, towards 0.12 eV/Å. Atoms tagged 0 stayed where the potentials put them, and those tagged 2 moved as one body. The undoped stacks' and crystalline oxides' values were calculated beforehand in the DFT code, with the same PAW files. A threshold shift is the vacuum step of a blank, which is the same stack with a layer of HfO₂, less this stack's. In trials with P alone, no chain of bonds joined the silica to the hafnia in 3 of 16 cells. The shift of such a cell is that of two separate faces with the oxide between them, and not of a bonded gate stack.", "check_against_measurements": "This method missed its check: for six elements, differences between mean shifts were 0.32 V off, where 0.25 was allowed and predicting no change gives 0.44. That supports a large change's direction, and not its size. The other quantities are unchecked. No measured shift was compared for P. Measured with Sr alone, in other stacks: the most negative of five caps of unknown dose (Kirsch et al., Applied Physics Letters, 2008), whose shifts were 0.25 to 0.6 V in size (Sivasubramani et al., VLSI Symposium 2007).", "limits": "There is no silicon channel, gate metal or fixed charge, and the layer was put at the interface by hand. The potentials have no explicit long-range electrostatics. PET-MAD's energies favour large dipoles more than r²SCAN's do, so it probably exaggerates differences between layers. The slab's free faces can set its gap. The melt's height is fixed by an assumed volume for each oxide, which the added thickness mostly repeats.", "note": "This is one small glass. Its step scatters from glass to glass by 0.6 to 1.2 V, depending on the layer, so only the mean of many is a prediction. A state's shares are as the DFT code divides it among the atoms, and another division would give other shares.", "zero_of_the_shifts": "The blank only adds HfO₂ to HfO₂, which should shift nothing, yet its vacuum step lies 0.26 ± 0.05 V from that of the stack with no layer, for an unknown cause. So the zero of these shifts is unsure by about that much, and those from the blank were mostly more negative than the measured ones.", "threshold_shift_of_all_cells_V": {"mean": -0.526, "standard_error": 0.096, "cells": 126, "mean_from_the_stack_with_no_layer": -0.262}, "r2SCAN": {"vacuum_step_hafnia_less_silica_eV": 0.02, "slab_gap_eV": 4.238, "highest_filled_state_shares": {"O": 0.95, "Si": 0.0, "Hf": 0.05, "P": 0.0, "Sr": 0.0}, "lowest_empty_state_shares": {"O": 0.74, "Si": 0.25, "Hf": 0.01, "P": 0.0, "Sr": 0.0}, "threshold_shift_V": -1.385, "largest_force_left_eV_per_angstrom": 0.116, "dopants": {"P": {"effective_coordination_number": 3.86, "oxygen_bond_angstrom": 1.538, "share_of_its_oxygens_on_Si": 0.0, "share_of_its_oxygens_on_Hf": 0.68}, "Sr": {"effective_coordination_number": 5.69, "oxygen_bond_angstrom": 2.55, "share_of_its_oxygens_on_Si": 0.0, "share_of_its_oxygens_on_Hf": 0.5}}, "Si_O_Si_bridges": 48, "oxygens_on_one_Si": 0, "O_O_bonds": 0}, "structure_from_the_learned_potentials": {"cell_angstrom": [10.5, 10.5, 30.0], "elements": "O O O O O Si Si O Si Si Si Si O O O O O O Si O O O Si O Si Si O Si Si O O O O O O Si O O O O Si O O O O Si Si Si O O O Si Si Si O O O O O O O Si O O O Si O O Si Si O O Hf O O O Hf Hf O O O O Hf O O Hf O O Hf O Hf O O O Hf O O O O O Hf Hf O O O O O O O Hf O O O O O O O Hf Hf Hf Hf O O O O O Hf O O Hf Hf O O Hf Hf O O Hf Hf O Hf Hf O O O O P O O Sr O Sr O O O O O O P P O O P O O O P P O", "tags": "0001110111010010110000111011001110100011000101001010110000100111100011111221121121211121112222111222211222222112111211222111222222121121121112211111111111111111111111111", "positions_angstrom": [[0.65, 7.372, 8.588], [7.923, 1.244, 8.817], [8.606, 9.774, 5.804], [2.095, 3.035, 13.191], [2.783, 9.776, 10.92], [7.97, 6.6, 9.942], [7.054, 9.508, 6.246], [6.845, 6.703, 11.105], [8.228, 2.79, 9.137], [5.68, 5.73, 11.625], [3.577, 5.791, 7.179], [3.346, 9.705, 12.456], [9.646, 9.429, 8.111], [1.666, 3.479, 5.252], [8.927, 7.871, 10.087], [0.365, 2.667, 7.35], [0.21, 4.55, 12.046], [2.791, 6.842, 10.948], [6.63, 6.561, 6.982], [2.725, 1.775, 6.873], [2.504, 6.864, 6.58], [7.392, 6.573, 8.426], [2.497, 1.698, 12.376], [1.316, 1.37, 11.292], [6.974, 3.144, 11.774], [6.426, 0.661, 8.554], [5.602, 0.53, 9.934], [9.468, 4.072, 11.17], [10.016, 9.482, 6.543], [9.395, 3.806, 5.479], [9.617, 2.96, 9.982], [8.875, 5.33, 10.354], [4.931, 9.992, 12.288], [0.58, 0.2, 6.36], [6.461, 1.679, 12.186], [1.262, 1.297, 7.363], [8.175, 3.65, 7.792], [7.003, 2.709, 5.553], [7.007, 3.259, 10.141], [4.836, 5.346, 10.295], [0.353, 3.848, 6.203], [1.536, 0.612, 8.792], [5.041, 6.431, 7.27], [3.927, 1.83, 11.595], [3.737, 4.37, 6.433], [3.173, 6.823, 12.526], [5.783, 1.675, 5.862], [3.136, 2.977, 5.868], [8.481, 3.42, 12.291], [4.432, 2.27, 5.135], [2.624, 0.376, 13.32], [7.929, 3.869, 6.206], [3.244, 5.479, 10.144], [1.483, 0.077, 10.312], [6.676, 9.743, 7.819], [6.801, 7.912, 6.077], [5.627, 1.62, 7.496], [6.175, 0.134, 5.42], [4.741, 6.497, 12.698], [0.434, 5.36, 6.82], [0.163, 8.031, 6.127], [10.173, 8.491, 9.301], [0.345, 9.445, 10.41], [6.088, 4.356, 12.356], [2.999, 8.286, 13.218], [0.928, 6.899, 7.033], [2.892, 5.455, 8.61], [7.207, 5.324, 6.095], [5.252, 0.87, 11.476], [1.755, 4.392, 12.382], [2.524, 4.285, 10.959], [2.248, 5.692, 13.244], [10.013, 2.974, 19.155], [1.538, 0.145, 22.852], [10.282, 8.25, 24.862], [9.175, 6.345, 18.778], [5.582, 5.907, 17.082], [3.285, 1.561, 23.336], [7.605, 9.364, 19.414], [10.347, 1.348, 21.138], [6.786, 0.191, 24.807], [4.279, 1.804, 17.807], [10.283, 6.81, 23.339], [3.741, 6.107, 16.06], [5.161, 8.89, 19.543], [1.558, 5.094, 20.737], [5.033, 7.924, 23.048], [8.62, 1.48, 19.302], [1.427, 0.098, 20.755], [10.138, 9.366, 20.54], [5.034, 9.398, 24.437], [8.545, 5.396, 22.853], [3.284, 0.192, 24.808], [8.531, 7.922, 23.051], [3.51, 7.671, 19.443], [3.061, 1.28, 21.038], [9.99, 6.338, 16.372], [6.78, 8.25, 24.865], [5.034, 2.676, 23.045], [6.786, 5.44, 24.808], [5.034, 4.147, 24.436], [3.275, 2.538, 19.499], [5.082, 3.425, 19.579], [10.287, 5.441, 24.812], [3.284, 5.442, 24.81], [3.285, 8.252, 24.863], [8.545, 0.144, 22.853], [1.536, 5.394, 22.853], [10.286, 0.19, 24.81], [0.166, 7.761, 19.439], [6.828, 4.066, 21.258], [8.535, 2.673, 23.05], [3.386, 6.574, 21.205], [3.291, 8.308, 17.599], [1.667, 6.396, 19.126], [1.534, 7.923, 23.052], [1.554, 10.46, 16.48], [3.356, 8.009, 15.744], [3.283, 6.812, 23.338], [6.782, 6.811, 23.339], [1.535, 9.397, 24.438], [5.71, 1.789, 15.616], [1.589, 3.634, 19.108], [3.236, 4.034, 21.006], [5.039, 0.148, 22.852], [10.286, 3.0, 24.86], [8.535, 9.396, 24.438], [6.783, 3.002, 24.861], [1.537, 2.673, 23.048], [1.537, 4.146, 24.437], [8.568, 0.127, 20.74], [3.287, 3.001, 24.862], [1.992, 8.819, 20.08], [6.889, 2.621, 19.811], [6.784, 1.563, 23.337], [10.269, 6.653, 21.158], [6.679, 7.375, 18.207], [8.538, 4.146, 24.437], [5.078, 5.109, 20.81], [6.871, 1.203, 21.211], [8.428, 5.41, 20.768], [10.286, 1.56, 23.336], [5.036, 5.397, 22.851], [5.131, 3.959, 16.809], [7.644, 5.361, 16.936], [4.532, 9.662, 15.398], [5.403, 2.425, 16.934], [4.653, 5.976, 18.906], [1.348, 8.231, 15.534], [8.123, 1.006, 16.115], [7.069, 9.668, 14.97], [1.692, 4.883, 16.76], [1.795, 1.006, 18.763], [6.231, 9.652, 17.33], [8.267, 3.996, 19.317], [10.321, 1.568, 17.426], [5.703, 7.634, 15.806], [0.143, 8.795, 17.699], [6.416, 8.77, 18.682], [1.316, 1.301, 17.263], [9.876, 4.228, 17.513], [2.023, 2.433, 16.607], [0.462, 9.25, 16.268], [6.771, 6.546, 21.143], [10.26, 4.136, 20.818], [9.81, 9.805, 15.533], [5.94, 9.176, 15.772], [9.11, 5.604, 17.327], [6.714, 2.26, 17.778]]}, "structure_after_r2SCAN": {"cell_angstrom": [10.5, 10.5, 30.0], "elements": "O O O O O Si Si O Si Si Si Si O O O O O O Si O O O Si O Si Si O Si Si O O O O O O Si O O O O Si O O O O Si Si Si O O O Si Si Si O O O O O O O Si O O O Si O O Si Si O O Hf O O O Hf Hf O O O O Hf O O Hf O O Hf O Hf O O O Hf O O O O O Hf Hf O O O O O O O Hf O O O O O O O Hf Hf Hf Hf O O O O O Hf O O Hf Hf O O Hf Hf O O Hf Hf O Hf Hf O O O O P O O Sr O Sr O O O O O O P P O O P O O O P P O", "tags": "0001110111010010110000111011001110100011000101001010110000100111100011111221121121211121112222111222211222222112111211222111222222121121121112211111111111111111111111111", "positions_angstrom": [[0.65, 7.372, 8.588], [7.923, 1.244, 8.817], [8.606, 9.774, 5.804], [2.126, 3.04, 13.178], [2.827, 9.792, 10.873], [8.027, 6.582, 9.923], [7.054, 9.508, 6.246], [6.956, 6.605, 11.132], [8.239, 2.787, 9.135], [5.715, 5.716, 11.614], [3.577, 5.791, 7.179], [3.374, 9.717, 12.412], [9.646, 9.429, 8.111], [1.666, 3.479, 5.252], [8.933, 7.886, 10.077], [0.365, 2.667, 7.35], [0.285, 4.551, 11.976], [2.838, 6.857, 10.959], [6.63, 6.561, 6.982], [2.725, 1.775, 6.873], [2.504, 6.864, 6.58], [7.392, 6.573, 8.426], [2.536, 1.714, 12.367], [1.369, 1.4, 11.262], [7.003, 3.16, 11.756], [6.426, 0.661, 8.554], [5.603, 0.536, 9.929], [9.525, 4.094, 11.12], [10.016, 9.482, 6.543], [9.395, 3.806, 5.479], [9.63, 2.931, 9.974], [9.002, 5.336, 10.228], [4.965, 9.987, 12.275], [0.58, 0.2, 6.36], [6.551, 1.667, 12.148], [1.262, 1.297, 7.363], [8.175, 3.65, 7.792], [7.003, 2.709, 5.553], [7.027, 3.29, 10.123], [4.892, 5.408, 10.249], [0.353, 3.848, 6.203], [1.536, 0.612, 8.792], [5.041, 6.431, 7.27], [3.99, 1.839, 11.626], [3.737, 4.37, 6.433], [3.221, 6.838, 12.548], [5.783, 1.675, 5.862], [3.136, 2.977, 5.868], [8.499, 3.525, 12.249], [4.432, 2.27, 5.135], [2.62, 0.367, 13.27], [7.929, 3.869, 6.206], [3.294, 5.51, 10.14], [1.506, 0.088, 10.312], [6.676, 9.743, 7.819], [6.801, 7.912, 6.077], [5.627, 1.62, 7.496], [6.175, 0.134, 5.42], [4.793, 6.519, 12.672], [0.434, 5.36, 6.82], [0.163, 8.031, 6.127], [10.186, 8.502, 9.307], [0.375, 9.45, 10.408], [6.045, 4.314, 12.332], [3.027, 8.318, 13.197], [0.928, 6.899, 7.033], [2.892, 5.455, 8.61], [7.207, 5.324, 6.095], [5.304, 0.874, 11.486], [1.82, 4.399, 12.372], [2.626, 4.296, 10.967], [2.287, 5.703, 13.236], [9.697, 3.524, 19.177], [1.23, 0.707, 22.848], [9.974, 8.812, 24.858], [8.893, 6.906, 18.754], [5.306, 6.442, 17.089], [2.977, 2.124, 23.331], [7.31, 9.919, 19.398], [10.035, 1.921, 21.12], [6.478, 0.754, 24.802], [3.915, 2.394, 17.772], [9.975, 7.372, 23.334], [3.469, 6.644, 16.041], [4.856, 9.46, 19.497], [1.248, 5.657, 20.74], [4.725, 8.487, 23.044], [8.299, 2.028, 19.295], [1.116, 0.657, 20.762], [9.837, 9.946, 20.498], [4.726, 9.96, 24.432], [8.237, 5.958, 22.848], [2.976, 0.754, 24.804], [8.223, 8.484, 23.046], [3.205, 8.229, 19.444], [2.745, 1.836, 21.037], [9.719, 6.877, 16.349], [6.472, 8.813, 24.86], [4.726, 3.238, 23.04], [6.478, 6.003, 24.803], [4.726, 4.709, 24.431], [2.96, 3.097, 19.513], [4.767, 3.976, 19.588], [9.979, 6.003, 24.808], [2.976, 6.005, 24.806], [2.977, 8.814, 24.858], [8.237, 0.707, 22.848], [1.228, 5.957, 22.848], [9.978, 0.752, 24.806], [-0.128, 8.33, 19.43], [6.518, 4.631, 21.254], [8.227, 3.235, 23.046], [3.082, 7.136, 21.194], [2.961, 8.838, 17.588], [1.376, 6.96, 19.119], [1.226, 8.485, 23.047], [1.262, 11.036, 16.465], [3.088, 8.545, 15.741], [2.975, 7.374, 23.333], [6.474, 7.374, 23.334], [1.227, 9.959, 24.433], [5.39, 2.326, 15.613], [1.276, 4.198, 19.122], [2.922, 4.592, 21.01], [4.731, 0.711, 22.847], [9.978, 3.562, 24.855], [8.227, 9.958, 24.433], [6.475, 3.564, 24.857], [1.229, 3.235, 23.044], [1.229, 4.708, 24.433], [8.259, 0.687, 20.737], [2.979, 3.563, 24.857], [1.695, 9.38, 20.091], [6.576, 3.177, 19.813], [6.476, 2.125, 23.332], [9.972, 7.229, 21.144], [6.388, 7.912, 18.209], [8.23, 4.709, 24.432], [4.768, 5.66, 20.816], [6.57, 1.76, 21.208], [8.118, 5.974, 20.762], [9.978, 2.122, 23.331], [4.728, 5.96, 22.846], [4.879, 4.503, 16.807], [7.372, 5.924, 16.908], [4.276, 10.178, 15.371], [5.086, 2.959, 16.931], [4.348, 6.53, 18.896], [1.098, 8.831, 15.449], [7.824, 1.503, 16.186], [6.806, 10.187, 14.943], [1.402, 5.453, 16.823], [1.481, 1.576, 18.751], [5.97, 10.178, 17.3], [7.958, 4.546, 19.317], [9.996, 2.102, 17.435], [5.442, 8.156, 15.79], [-0.105, 9.313, 17.647], [6.129, 9.313, 18.668], [0.993, 1.87, 17.258], [9.581, 4.782, 17.524], [1.652, 3.013, 16.577], [0.2, 9.809, 16.229], [6.47, 7.115, 21.127], [9.943, 4.709, 20.818], [9.537, 10.357, 15.505], [5.683, 9.694, 15.748], [8.833, 6.158, 17.314], [6.368, 2.74, 17.799]]}, "run_times": ["melt and quench of 2 cells with the learned potential PET-MAD, 64 runs (169 atoms): 3,320 to 8,867 s each on 4 vCPUs (AMD EPYC).", "r²SCAN relaxation, 127 runs (169 atoms): 142 to 1,340 s each on 16 vCPUs (AMD EPYC, Intel Xeon).", "HSE06 single point, 4 runs (169 atoms): 420 to 1,516 s each on 16 vCPUs (AMD EPYC, Intel Xeon)."]}